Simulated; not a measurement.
{"title": "First ligand exchange, on hydroxylated monoclinic HfO₂(-111), with 2.3 terminal OH and 2.3 bridging OH per nm²: Sb(OEt)₃ binds at O–H and loses OEt as EtOH", "sort": "first ligand exchange", "process": "Steps of this sort occur in a precursor's half-cycle of atomic layer deposition. These molecules and this surface are one of many combinations that were calculated for comparison, and need not be a working process.", "equation": "O–H* + Sb(OEt)₃ → O–Sb(OEt)₂* + EtOH", "notation": "A star marks what is bound to the surface. OEt is ethoxo.", "surface": "hydroxylated monoclinic HfO₂(-111), with 2.3 terminal OH and 2.3 bridging OH per nm²", "molecules": ["Sb(OEt)₃, triethoxoantimony", "EtOH, ethanol"], "series": [{"series": "on several surfaces: Sb(OEt)₃ binds at X–H and loses OEt as EtOH", "what_changes": "the surface", "here": "hydroxylated monoclinic HfO₂(-111), with 2.3 terminal OH and 2.3 bridging OH per nm²"}, {"series": "on hydroxylated monoclinic HfO₂(-111), with 2.3 terminal OH and 2.3 bridging OH per nm²: M(OEt)₃ binds at O–H and loses OEt as EtOH", "what_changes": "the central atom M", "here": "Sb"}, {"series": "on hydroxylated monoclinic HfO₂(-111), with 2.3 terminal OH and 2.3 bridging OH per nm²: SbL₃ binds at O–H and loses L as HL", "what_changes": "the ligand L", "here": "OEt"}], "method": {"slab": "The slab was cut from the bulk crystal, with 3 trilayers, of which the lowest is held. Water was split on it, at places that were sought with the learned potential PET-MAD and ranked in r²SCAN+rVV10. Its back has the same ending, which is held too. The cell has r²SCAN+rVV10's own lattice constants. A terminal OH can lean over to bridge two Hf at almost no change of energy, so an adsorbate can move it. On the like face of ZrO₂ every OH is bridging. For this record DFT relaxed all but the 45 held atoms of the slab's 126 (Hf₃₆H₁₂O₇₈), in a periodic cell of 11.87 by 12.09 Å at 114° (1.31 nm²) that is 30 Å high.", "dft": "Plane-wave PAW DFT in our DFT code, with a cutoff of 540 eV (around which the plane waves fade out), the Γ point alone, Gaussian smearing of 0.01 eV and a dipole correction. Each gas is one molecule in a box, at the same cutoff. Structures were converged on r²SCAN+rVV10's own forces, to 0.03 eV/Å unless a doubt says otherwise, by our optimiser, in which a learned potential only chooses the next point. Each energy is then a single point with a search for lower electronic states, magnetic ones included. The values in HSE06-D3(BJ), rev-vdW-DF2, RPBE and ωB97M-V are such single points on r²SCAN+rVV10's structures, and not those methods' own minima or saddles. RPBE has no dispersion term, so can put a state that dispersion binds, as it does a large adsorbed molecule, far too high.", "search": "Paths were searched with the potential PET-MAD (PET-MAD-S 1.6, learned from r²SCAN without spin), with D3(BJ) added. From 26 choices of reacting atoms it relaxed 220 poses with the bonds half made, tried to climb from 32 of them to saddles, and drove the bonds from 20 other starts, and found 9 paths, repeats included. The choices were of these sorts: at an OH bonded to one Hf, with that group's own hydrogen; at an OH bonded to two Hf, with that group's own hydrogen; at an OH bonded to two Hf, with the proton of a neighbour, an OH bonded to one Hf; at an OH bonded to one Hf, with the proton of a neighbour, an OH bonded to two Hf; at an O atom bonded to three Hf, with the proton of a neighbour, an OH bonded to two Hf; at an O atom bonded to three Hf, with the proton of a neighbour, an OH bonded to one Hf; at an OH bonded to one Hf, with that group's own hydrogen, from a start that also touches an O atom bonded to three Hf; at an OH bonded to two Hf, with that group's own hydrogen, from a start that also touches an OH bonded to one Hf; and 2 more. A second learned potential made 192 further searches for saddles and relaxed 200 poses of the adsorbed gas. The path that is given began as the second potential's proposal. 6 of the lowest paths were then tried in DFT. The record gives one that runs downhill from the gas if there is one, and otherwise the lowest, preferring those without side reactions. Each saddle has a negative curvature in DFT, and was followed down on both sides. A lower path, or another reaction altogether, may exist. Any barrier between the gas and the path's start wasn't searched for in DFT.", "zero_point_terms": "They are harmonic, from the vibrations of 14 atoms at and around the reacting bonds, with all the others held. Each is for r²SCAN+rVV10's own states, and needn't suit a method whose value is between others. None is given for a value whose free molecule isn't wholly among those atoms.", "warnings": "The optimiser's points go through the program's interface for dynamics, which can warn of a trajectory's energy whenever the search jumps to an unrelated structure. A real change of electronic state at a given structure shows against its single point, and is then listed as a doubt."}, "known_errors": ["This sort of step missed our check against measurements. Against 4 measured apparent activation energies, of silanes with silica's OH and of water with Al–CH₃, with zero-point terms added, r²SCAN+rVV10 was off by 0.27 eV on average (31% of their mean size), and too low in 2. On the same structures the error was 0.26 eV (30%) in HSE06-D3(BJ), 0.28 eV (33%) in rev-vdW-DF2, 0.48 eV (56%) in RPBE. Of 5 differences over 0.3 eV between those cases, r²SCAN+rVV10 had the right sign in 3, and was off by 0.45 eV (55%) on average. One reference was measured in supercritical CO₂, and one is our slope through two measured rates. No barrier of a metal precursor, or on a nitride, was checked. As a rough test of energies, one molecule's ligand exchanges in r²SCAN+rVV10 released this share of a whole cycle's measured heat, which includes the film's condensation: 72% for Al₂O₃.", "In 97 random steps of this kind, searched with one potential, a second search with twice the tries found a path more than 0.1 eV lower, or one with no barrier, in 16, where barriers averaged 0.9 eV. Three slower ones hadn't ended, and neither search can find a mechanism that wasn't among its routes.", "On our structures, mostly of non-metals, VASP's single points repeated 133 of r²SCAN+rVV10's barriers to 0.008 eV on average (1% of their mean size), and 159 reaction energies to 0.012 eV (1%). A finer k-mesh moved such values by under 0.01 eV on average (under 1%), and by 0.17 eV at most.", "Energies are electronic ones, extrapolated to no smearing, with no zero-point, thermal or entropy terms and no spin–orbit coupling. They hold for this slab and coverage, and the slab's size wasn't varied for this case."], "doubts": ["Some of these results are doubtful; see the notes after them."], "reacting_bonds": {"site_and_mechanism": "at an OH bonded to two Hf, with the proton of a neighbour, an OH bonded to one Hf", "bonds_to_form": ["H124–O130", "Sb127–O115"], "bonds_to_break": ["O121–H124"], "bonds_free_to_break_or_stay": ["Sb127–O130"]}, "outcome": "One saddle was found on the path. The path's largest rise is from the path's start to the products apart.", "values": [{"quantity": "barrier"}, {"quantity": "saddle's energy from the gas"}, {"quantity": "reverse barrier"}, {"quantity": "largest rise", "definition": "Each method's own largest rise from one state to a later one, between the reactants and the products, among the states that it calculated. In r²SCAN+rVV10 it's from the path's start to the products apart.", "eV": {"r²SCAN+rVV10": 1.36, "HSE06-D3(BJ)": 1.27, "rev-vdW-DF2": 1.17, "RPBE": 0.43, "ωB97M-V": 1.3}, "agreement": "The slab's 4 methods with dispersion span 0.19 eV, or 14% of r²SCAN+rVV10's value."}, {"quantity": "adsorption energy", "definition": "The energy of the path's start less that of the reactants apart. It's negative where the gas binds. In that state O115–Sb127 formed already, though none of the step's bonds has parted. The value includes a change of the surface's own, in which O115–H118 parted. Only places near the reacting sites were searched.", "eV": {"r²SCAN+rVV10": -2.5, "HSE06-D3(BJ)": -2.61, "rev-vdW-DF2": -2.09, "RPBE": -0.21, "ωB97M-V": -2.5}, "agreement": "The slab's 4 methods with dispersion agree on the sign, and span 0.52 eV, or 21% of r²SCAN+rVV10's value. RPBE, without dispersion, has the same sign as r²SCAN+rVV10."}, {"quantity": "reaction energy", "definition": "The energy of the products apart less that of the reactants apart. It's negative where the step releases energy. The surface after was relaxed from this path's end, and may not be in its lowest form.", "eV": {"r²SCAN+rVV10": -1.14, "HSE06-D3(BJ)": -1.34, "rev-vdW-DF2": -0.92, "RPBE": -0.07, "ωB97M-V": -1.2}, "agreement": "The slab's 4 methods with dispersion agree on the sign, and span 0.42 eV, or 37% of r²SCAN+rVV10's value. RPBE, without dispersion, has the same sign as r²SCAN+rVV10."}, {"quantity": "reaction energy to the lowest product found", "definition": "The same equation's energy, to the lowest product of a separate search over sites and conformers, which a learned potential proposed and DFT relaxed. No path to that product was calculated. This case's series take this value. Its route or site, before it relaxed: at an OH bonded to one Hf, with that group's own hydrogen, from a start that also touches an O atom bonded to three Hf.", "eV": {"r²SCAN+rVV10": -1.8, "HSE06-D3(BJ)": -1.97, "rev-vdW-DF2": -1.52, "RPBE": -0.51, "ωB97M-V": -1.85}, "agreement": "The slab's 4 methods with dispersion agree on the sign, and span 0.45 eV, or 25% of r²SCAN+rVV10's value. RPBE, without dispersion, has the same sign as r²SCAN+rVV10."}, {"quantity": "reaction energy before anything leaves", "definition": "The energy of the path's end less that of the reactants apart.", "eV": {"r²SCAN+rVV10": -2.25, "HSE06-D3(BJ)": -2.4, "rev-vdW-DF2": -1.88, "RPBE": -0.12, "ωB97M-V": -2.28}, "agreement": "The slab's 4 methods with dispersion agree on the sign, and span 0.52 eV, or 23% of r²SCAN+rVV10's value. RPBE, without dispersion, has the same sign as r²SCAN+rVV10."}, {"quantity": "desorption energy of what leaves", "definition": "The energy of the products apart less that of the path's end. It includes the surface's relaxation afterwards, and no barrier to it was searched for.", "eV": {"r²SCAN+rVV10": 1.11, "HSE06-D3(BJ)": 1.05, "rev-vdW-DF2": 0.97, "RPBE": 0.05, "ωB97M-V": 1.08}, "agreement": "The slab's 4 methods with dispersion agree on the sign, and span 0.14 eV, or 13% of r²SCAN+rVV10's value. RPBE, without dispersion, has the same sign as r²SCAN+rVV10."}], "notes": ["The first search's path had its top at -1.96 eV from the reactants apart in r²SCAN+rVV10, and a saddle at which none of the step's bonds was clearly changing. So the search was repeated from another seed. That gave a path whose saddles and end reach -1.98 eV, and whose last energy, with any further reactions, is -1.76 eV. It was less sound or not clearly better, so this record gives the first. The first's last energy is -1.14 eV."], "states": {"about": "All of these are r²SCAN+rVV10's, unless a key names another method. An atom's number is its place in the cell, and a bonded neighbour is any atom within about 1.3 times the sum of the covalent radii, which at a saddle can be a mere contact. Energies count from the surface before the step, with any arriving gas far away. An imaginary wavenumber is from DFT's curvature along a direction that the optimiser's model gave, so its size is a lower limit. Stiff vibrations are the harmonic ones above 1300 cm⁻¹, of the atoms around the reacting bonds alone. A slab's gap and edges are those of the whole thin slab at its k-points, surface states and underside included, so they aren't the material's own. Where a molecule has no bound empty level, its LUMO is a state of its box. The dipole is the whole cell's, and is positive where its positive end is on top.", "in_order": [{"state": "the surface before the step", "is": "a minimum", "lengths_Å": {"O121–H124": 0.96}, "stiff_vibrations_per_cm": [3172, 3842], "bonded_neighbours_Å": {"O115": "H118 0.99, Hf108 2.12, Hf92 2.17", "O121": "H124 0.96, Hf97 2.03", "H124": "O121 0.96"}, "bader_charges_e": {"O115": -1.32, "O121": -1.25, "H124": 0.57}, "gap_eV": {"r²SCAN+rVV10": 4.86, "HSE06-D3(BJ)": 5.98}, "band_edges_from_the_vacuum_eV": {"r²SCAN+rVV10": {"highest_filled": -7.01, "lowest_empty": -2.15}, "HSE06-D3(BJ)": {"highest_filled": -7.74, "lowest_empty": -1.76}}, "dipole_e_Å": 0.01}, {"state": "the arriving gas", "is": "a molecule of SbC₆H₁₅O₃", "lengths_Å": {"Sb127–O130": 1.96}, "stiff_vibrations_per_cm": [1381, 1512, 2978, 3009], "bonded_neighbours_Å": {"Sb127": "O138 1.94, O130 1.96, O146 1.97", "O130": "C129 1.43, Sb127 1.96"}, "bader_charges_e": {"Sb127": 1.89, "O130": -1.19}, "homo_lumo_gap_eV": {"r²SCAN+rVV10": 5.15, "HSE06-D3(BJ)": 6.0}}, {"state": "the adsorbed complex", "is": "a minimum off the path, the lowest that was found with the gas whole, which may lie at another site", "energy_eV": -2.31, "lengths_Å": {"Sb127–O130": 1.96, "O138–Hf108": 2.25, "O146–Hf102": 2.37}, "other_bonds_since_the_reactants": "Hf102–O146 and Hf108–O138 formed"}, {"state": "the path's start", "is": "a minimum", "energy_eV": -2.5, "lengths_Å": {"H124–O130": 1.65, "Sb127–O115": 1.96, "O121–H124": 1.0, "Sb127–O130": 2.09}, "stiff_vibrations_per_cm": [1390, 1505, 1657, 2935, 2966, 3013, 3226], "bonded_neighbours_Å": {"O115": "Sb127 1.96, Hf92 2.10, Hf108 2.19", "O121": "H118 0.99, H124 1.00, Hf97 2.18", "H124": "O121 1.00", "Sb127": "O115 1.96, O146 2.03, O130 2.09, O138 2.24, Hf108 3.44", "O130": "C129 1.42, Sb127 2.09"}, "bader_charges_e": {"O115": -1.32, "O121": -1.28, "H124": 0.65, "Sb127": 1.93, "O130": -1.22, "sum over the atoms from the gas": -0.05}, "gap_eV": {"r²SCAN+rVV10": 4.64, "HSE06-D3(BJ)": 5.59}, "dipole_e_Å": 0.59, "other_bonds_since_the_reactants": "Hf108–O138 and H118–O121 formed, and O115–H118 parted"}, {"state": "the saddle", "is": "a saddle", "energy_eV": -1.96, "lengths_Å": {"H124–O130": 0.97, "Sb127–O115": 1.95, "O121–H124": 2.5, "Sb127–O130": 2.4}, "angles_deg": {"O121–H124–O130": 123, "Sb127–O130–H124": 101, "O130–Sb127–O115": 78}, "imaginary_wavenumber_per_cm": 473, "stiff_vibrations_per_cm": [1318, 1431, 1522, 3024, 3064, 3679, 3689], "bonded_neighbours_Å": {"O115": "Sb127 1.95, Hf92 2.17, Hf108 2.22", "O121": "H118 0.97, Hf97 1.98", "H124": "O130 0.97", "Sb127": "O115 1.95, O146 1.98, O138 2.08, O130 2.40, Hf108 3.35", "O130": "H124 0.97, C129 1.44, Sb127 2.40"}, "bader_charges_e": {"O115": -1.32, "O121": -1.27, "H124": 0.62, "Sb127": 1.95, "O130": -1.18}, "gap_eV": {"r²SCAN+rVV10": 4.72, "HSE06-D3(BJ)": 5.72}, "dipole_e_Å": 0.82, "other_bonds_since_the_reactants": "Hf108–O138 and H118–O121 formed, and O115–H118 parted"}, {"state": "the path's end", "is": "a minimum", "energy_eV": -2.25, "lengths_Å": {"H124–O130": 1.01, "Sb127–O115": 1.95, "O121–H124": 3.73, "Sb127–O130": 2.39}, "stiff_vibrations_per_cm": [1369, 1511, 1535, 2803, 3009, 3088, 3694], "bonded_neighbours_Å": {"O115": "Sb127 1.95, Hf92 2.13, Hf108 2.22", "O121": "H118 0.97, Hf97 1.96", "H124": "O130 1.01", "Sb127": "O115 1.95, O146 1.97, O138 2.10, O130 2.39, Hf108 3.38", "O130": "H124 1.01, C129 1.44, Sb127 2.39"}, "bader_charges_e": {"O115": -1.32, "O121": -1.26, "H124": 0.64, "Sb127": 1.96, "O130": -1.23}, "gap_eV": {"r²SCAN+rVV10": 4.73, "HSE06-D3(BJ)": 5.77}, "dipole_e_Å": 0.74, "other_bonds_since_the_reactants": "Hf108–O138 and H118–O121 formed, and O115–H118 parted"}, {"state": "the surface after the step", "is": "a minimum", "lengths_Å": {"Sb127–O115": 1.94}, "stiff_vibrations_per_cm": [3847], "bonded_neighbours_Å": {"O115": "Sb127 1.94, Hf92 2.11, Hf108 2.22", "O121": "H118 0.96, Hf97 1.98", "Sb127": "O115 1.94, O146 1.96, O138 2.03, Hf108 3.22"}, "bader_charges_e": {"O115": -1.31, "O121": -1.23, "Sb127": 1.91}, "gap_eV": {"r²SCAN+rVV10": 4.16, "HSE06-D3(BJ)": 5.19}, "band_edges_from_the_vacuum_eV": {"r²SCAN+rVV10": {"highest_filled": -6.44, "lowest_empty": -2.27}, "HSE06-D3(BJ)": {"highest_filled": -7.15, "lowest_empty": -1.96}}, "dipole_e_Å": 0.42, "other_bonds_since_the_reactants": "Hf108–O138 and H118–O121 formed, and O115–H118 parted"}, {"state": "the leaving gas", "is": "a molecule of C₂H₆O", "lengths_Å": {"H124–O130": 0.96}, "stiff_vibrations_per_cm": [1436, 1520, 2966, 2993, 3826], "bonded_neighbours_Å": {"H124": "O130 0.96", "O130": "H124 0.96, C129 1.43"}, "bader_charges_e": {"H124": 0.56, "O130": -1.11}, "homo_lumo_gap_eV": {"r²SCAN+rVV10": 6.35, "HSE06-D3(BJ)": 6.97}}]}, "structures": {"about": "Positions in Å of the reacting groups and the atoms that hold them, with the vacuum along +z. The slab is periodic in its plane, so two bonded atoms may be printed a cell apart. The minima and saddles are r²SCAN+rVV10's.", "the saddle": "Hf92 7.73 5.36 14.52; Hf97 8.28 9.29 14.85; Hf108 4.96 7.20 15.15; O115 6.72 6.33 16.18; H118 7.45 8.98 17.29; O121 8.29 9.09 16.82; H124 8.86 6.70 17.29; Sb127 6.27 6.21 18.07; C128 11.03 6.85 18.22; C129 9.85 6.25 18.96; O130 8.66 6.27 18.13; H131 11.40 6.18 17.44; H132 10.77 7.83 17.81; H133 11.87 6.98 18.91; H134 10.04 5.21 19.23; H135 9.63 6.81 19.87; C136 3.28 7.04 19.39; C137 3.55 7.72 18.07; O138 4.51 6.99 17.28; H139 2.50 7.59 19.93; H140 4.17 7.03 20.03; H141 2.93 6.01 19.25; H142 2.62 7.76 17.48; H143 3.91 8.74 18.21; C144 6.82 9.83 20.24; C145 7.31 8.49 19.73; O146 6.45 8.08 18.66; H147 5.79 9.76 20.59; H148 6.86 10.56 19.43; H149 7.45 10.18 21.05; H150 8.33 8.58 19.36; H151 7.30 7.74 20.54"}, "notes_on_the_results": {"doubts": ["By the path's start, O115–H118 parted too. The equation doesn't show that, and the energies include it.", "In the saddle the molecule comes within 2.8 Å of its periodic image, so the values are those of a crowded layer.", "At the saddle none of the step's own bonds is clearly forming or breaking: each is either well beyond a bond's length or little changed by the unstable mode, in which H124 moves most. So it's either a very loose saddle or that of another motion on the way, such as a group's turning. Values that rest on it are this path's, and a better path may lie lower.", "This path's product lies 0.7 eV above the lowest that was found in r²SCAN+rVV10, so the rise to it is this path's alone, and the step's may be far lower."]}, "run_times": ["search for the step's paths with the learned potential PET-MAD and D3(BJ), 2 runs (151 atoms): 6,403 to 20,015 s each on 16 vCPUs (AMD EPYC, Intel Xeon).", "first guesses at the step's saddles with the learned potential PET-MAD and D3(BJ), 2 runs (151 atoms): 603 to 879 s each on 16 vCPUs (AMD EPYC).", "searches for saddles and their ends with a learned potential, and not DFT, 6 runs (151 atoms): 14 to 561 s each on one shared H100.", "turning groups about their bonds, with no energies, 2 runs: 4 s each on 4 vCPUs (Intel Xeon).", "relaxations with a learned potential, and not DFT, 3 runs (142 to 151 atoms): 61 to 76 s each on one shared H100.", "checks of the proposed structures with the learned potential PET-MAD and D3(BJ), 3 runs (151 atoms): 66 to 816 s each on 8 vCPUs (AMD EPYC, Intel Xeon).", "r²SCAN+rVV10 relaxation in our DFT code, with the learned potential PET-MAD choosing the steps, 15 runs (126 to 151 atoms): 46 to 427 s each on 16 vCPUs (AMD EPYC, Intel Xeon).", "r²SCAN+rVV10 single point in our DFT code, with a search for lower electronic states, 21 runs (126 to 151 atoms): 105 to 753 s each on 16 vCPUs (AMD EPYC, Intel Xeon, Intel Xeon 6975P-C).", "r²SCAN+rVV10 relaxation of a molecule in our DFT code, with the learned potential PET-MAD choosing the steps (25 atoms): 63 s on 16 vCPUs (Intel Xeon).", "r²SCAN+rVV10 single point of a molecule in our DFT code, with a search for lower electronic states (25 atoms): 55 s on 16 vCPUs (Intel Xeon Platinum 8488C).", "r²SCAN+rVV10 search for saddles and their ends in our DFT code, with the learned potential PET-MAD choosing the steps, 2 runs (151 atoms): 3,880 to 4,239 s each on 16 vCPUs (Intel Xeon).", "search for the lowest product with the learned potential PET-MAD and D3(BJ) (151 atoms): 814 s on 16 vCPUs (AMD EPYC).", "r²SCAN+rVV10 relaxation of a molecule in our DFT code, with the learned potential PET-MAD choosing the steps, 3 runs (9 atoms): 18 to 46 s each on 8 vCPUs (AMD EPYC, Intel Xeon).", "r²SCAN+rVV10 single point of a molecule in our DFT code, with a search for lower electronic states, 3 runs (9 atoms): 28 to 46 s each on 8 vCPUs (AMD EPYC, Intel Xeon).", "rev-vdW-DF2 single point in our DFT code, with a search for lower electronic states, 2 runs (126 to 142 atoms): 72 to 157 s each on 16 vCPUs (AMD EPYC, Intel Xeon).", "RPBE single point in our DFT code, with a search for lower electronic states, 2 runs (126 to 142 atoms): 60 to 81 s each on 16 vCPUs (AMD EPYC).", "HSE06-D3(BJ) single point in our DFT code, with a search for lower electronic states (142 atoms): 1,224 s on 16 vCPUs (Intel Xeon).", "ωB97M-V single point in our DFT code, with a search for lower electronic states (142 atoms): 2,142 s on 16 vCPUs (AMD EPYC).", "rev-vdW-DF2 single point of a molecule in our DFT code, with a search for lower electronic states (25 atoms): 34 s on 16 vCPUs (Intel Xeon).", "RPBE single point of a molecule in our DFT code, with a search for lower electronic states (25 atoms): 28 s on 16 vCPUs (Intel Xeon).", "HSE06-D3(BJ) single point of a molecule in our DFT code, with a search for lower electronic states (25 atoms): 14 s on one H100.", "ωB97M-V single point of a molecule in our DFT code, with a search for lower electronic states (25 atoms): 19 s on one H100.", "rev-vdW-DF2 single point of a molecule in our DFT code, with a search for lower electronic states, 2 runs (9 atoms): 21 to 22 s each on 8 vCPUs (AMD EPYC 9755, Intel Xeon).", "RPBE single point of a molecule in our DFT code, with a search for lower electronic states, 2 runs (9 atoms): 11 s each on 8 vCPUs (AMD EPYC 9755, Intel Xeon).", "HSE06-D3(BJ) single point of a molecule in our DFT code, with a search for lower electronic states, 2 runs (9 atoms): 19 to 28 s each on 8 vCPUs (AMD EPYC).", "ωB97M-V single point of a molecule in our DFT code, with a search for lower electronic states, 2 runs (9 atoms): 46 to 93 s each on 8 vCPUs (AMD EPYC, AMD EPYC 9755).", "HSE06-D3(BJ) single point in our DFT code, with a search for lower electronic states (126 atoms): 18 s on one H200.", "ωB97M-V single point in our DFT code, with a search for lower electronic states (126 atoms): 56 s on one H200.", "rev-vdW-DF2 single points on 4 structures in our DFT code, with a search for lower electronic states, 2 runs (151 atoms): 263 to 1,048 s each on 16 vCPUs (AMD EPYC, Intel Xeon).", "RPBE single points on 4 structures in our DFT code, with a search for lower electronic states, 2 runs (151 atoms): 261 to 702 s each on 16 vCPUs (AMD EPYC, Intel Xeon).", "HSE06-D3(BJ) single points on 4 structures in our DFT code, with a search for lower electronic states (151 atoms): 4,615 s on 16 vCPUs (AMD EPYC 9755).", "ωB97M-V single points on 4 structures in our DFT code, with a search for lower electronic states (151 atoms): 14,162 s on 16 vCPUs (Intel Xeon).", "r²SCAN+rVV10 force constants by finite differences in our DFT code, 11 runs (25 to 151 atoms): 337 to 2,916 s each on 16 vCPUs (AMD EPYC, Intel Xeon).", "r²SCAN+rVV10 force constants by finite differences in our DFT code, 2 runs (9 atoms): 80 to 146 s each on 8 vCPUs (AMD EPYC).", "HSE06-D3(BJ) single points on 4 structures in our DFT code, with a search for lower electronic states (151 atoms): 101 s on one H100.", "ωB97M-V single points on 4 structures in our DFT code, with a search for lower electronic states (151 atoms): 292 s on one H100."]}